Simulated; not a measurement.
{"formula": "Fr2AgPuBr6", "space_group": "Fm-3m", "property": "relaxed structure and formation energy", "method": {"name": "r²SCAN+rVV10", "program": "dft", "known_error": "On compounds of Pa to Cm in our tests, with or without rVV10, it missed over 50 measured formation enthalpies by 0.07 to 0.08 eV per atom and 147 volumes by 2.2% on average."}, "notes": ["DFT took every step of the relaxation. No distortion of lower symmetry was looked for, except any that an order of spins or orbitals brings, so the crystal may be unstable against one.", "The values with spin–orbit coupling rest on a further run, with no atom moved and the spins started along c. All the others leave it out. With Pa to Cm we haven't tested the coupling's effect on the formation energy against measurement, and it can differ much between functionals and between programs.", "The hull is built from a list of measured and predicted phases of these elements, in the same method. Most of those were relaxed by a learned potential and then loosely by DFT, which in a few left the potential's cell as it was.", "The density takes Pu's mass number as 244.", "Our list of phases has no other structure of this formula, so none was compared.", "Nearly all the compounds of Fr from which the hull is built are copies of like elements' compounds, so a missing competing phase is likelier than usual.", "A partly filled 5f shell has several states in r²SCAN, and a calculation can end in one that is up to 0.1 eV per atom above the lowest, with another gap and another ranking of the magnetic orders.", "The moments on plutonium are the spins alone, without the orbital moment, which opposes the spin and is usually as large or larger. The real moments on plutonium, and their order, may be quite different, or they may vanish. With five 5f electrons plutonium's real moment is about 1 μB at most, and with six it is zero, so a larger spin here doesn't mean a larger real moment.", "Francium and plutonium have no stable isotopes, so this crystal is radioactive.", "Whether the band gap is direct is left open, since the calculated cell, of 20 atoms, is nearly 2 copies of a smaller one, whose bands it folds together. r²SCAN puts the filled 5f levels of plutonium too high and the empty ones too low, so the real gap may be much wider than r²SCAN's, as it was by 1.5 to 2 eV in our tests of three dioxides.", "With spin–orbit coupling a gap in r²SCAN+rVV10 is usually too narrow, so it needn't be nearer the real one than the gap without.", "r²SCAN+rVV10 can choose the wrong magnetic order, or give one to a crystal that really has none."], "caution": "Some of these results are doubtful; see the notes after them.", "values": {"formation_energy_eV_per_atom": -1.708, "energy_above_hull_meV_per_atom": 0, "band_gap_eV": 1.05, "density_g_per_cm3": 5.86, "volume_Å3_per_atom": 36.23, "magnetic_order": "ferromagnetic", "kind_of_order_is_decided_in_this_method": false, "net_moment_μB_per_formula_unit": 5.0, "formation_energy_with_spin_orbit_eV_per_atom": -1.694, "band_gap_with_spin_orbit_eV": 0.92, "dimensions_of_bonding": 3, "is_polar": false, "nearest_neighbours_Å": {"Ag–Br": 2.81, "Pu–Br": 2.85, "Fr–Br": 4.0}, "neighbours": {"Fr": "12 Br at 4.00 Å [FrBr₁₂ cuboctahedron]", "Ag": "6 Br at 2.81 Å [AgBr₆ octahedron]", "Pu": "6 Br at 2.85 Å [PuBr₆ octahedron]", "Br": "1 Ag at 2.81 Å, 1 Pu at 2.85 Å and 4 Fr at 4.00 Å"}, "lowest_mixture_of_other_formulas": [{"formula": "Fr2PuBr6", "space_group": "Fm-3m", "share_of_atoms": 0.9, "formation_energy_eV_per_atom": -1.883, "structure_is_by_analogy": true}, {"formula": "Ag", "share_of_atoms": 0.1}], "energy_above_that_mixture_meV_per_atom": -14}, "structure": {"cell": {"a": 11.316}, "sites": [["Fr", "8c", 0.25, 0.25, 0.25], ["Ag", "4a", 0, 0, 0], ["Pu", "4b", 0.5, 0.5, 0.5], ["Br", "24e", 0.2486, 0, 0]], "relaxed_in": "r²SCAN+rVV10", "before_relaxation": {"source": "a guess, made by putting other elements into another crystal's structure, with its cell estimated from like compounds, by learned potentials and a fit to DFT's volumes", "space_group": "Fm-3m", "cell": {"a": 11.489}, "sites": [["Fr", "8c", 0.25, 0.25, 0.25], ["Ag", "4a", 0, 0, 0], ["Pu", "4b", 0.5, 0.5, 0.5], ["Br", "24e", 0.2493, 0, 0]]}}, "notes_on_the_results": {"notes": ["Through its 6 Br, Ag shares corners with 6 Pu. Through its 6 Br, Pu shares corners with 6 Ag. That count leaves out Fr.", "The formation energy is relative to bcc Fr (a calculated form, as the solid has never been made), fcc Ag, distorted δ-Pu (not its usual form, antiferromagnetic in r²SCAN+rVV10, unlike the real metal) and solid Br₂.", "The relaxed crystal is itself among the listed phases, one built by analogy with a form of Cs₂AgCeBr₆.", "The magnetic order is undecided, since an order that lay near or below parallel spins in rougher runs has no final run on this structure.", "A distortion to a lower symmetry shifts atoms by up to 0.02 Å, which is averaged out in the structure that is given.", "A run with spin–orbit coupling can settle in several states, so it was started both afresh and from the saved density of a run without the coupling. The start from the density gives the values with the coupling, since it ended 170 meV per Pu atom below the fresh start, which had a gap of 0.24 eV. These starts can't rule out a still lower state. Each run that read the density was on the DFT code, and its time includes a repeat of the run that saved it."]}, "run_times": {"relaxation_and_ground_state": ["r²SCAN+rVV10 single point, 10 runs (10 atoms, spin-polarised): from 55 s (4×4×4 k-mesh, light settings) to 2.9 min (5×5×5 k-mesh) on 4 vCPUs (Intel Xeon), summing to 15 min.", "r²SCAN+rVV10 single point, 4 runs (spin-polarised): from 36 s (20 atoms, 54 k-points, light settings) to 71 s (20 atoms, 64 k-points, light settings) on 16 vCPUs (Intel Xeon), summing to 3.7 min.", "r²SCAN+rVV10 relaxation, 10 runs (spin-polarised): from 50 s (10 atoms, 7×7×7 k-mesh, 2 steps) to 6.0 min (20 atoms, 64 k-points, 6 steps) on 16 vCPUs (Intel Xeon), summing to 22 min.", "r²SCAN+rVV10 single point with band energies, 3 runs (20 atoms, spin-polarised): from 50 s (8 k-points, bands at 13 k-points) to 2.0 min (18 k-points, bands at 25 k-points) on 16 vCPUs (Intel Xeon), summing to 4.6 min.", "r²SCAN+rVV10+SOC single point with band energies, 4 runs (20 atoms, 8 k-points): from 7.3 min (bands at 13 k-points) to 40 min (with a search for the band edges over many further k-points) on 16 vCPUs (Intel Xeon), summing to 81 min.", "Together these used 31 vCPU-hours."]}}